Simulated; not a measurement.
{"material": "Ir on GaP(001)", "family": "semiconductors under one contact", "design": {"semiconductor": "GaP", "face": "(001)", "contact": "Ir"}, "name": "Ir on GaP(001)", "semiconductor": "GaP", "semiconductor_face": "(001)", "contact": "Ir", "contact_structure": "fcc", "contact_space_group": "Fm-3m", "spin": "none, so any magnetic order is left out", "terminating_element": null, "segregated_element": null, "method": "Periodic cells of alternating semiconductor and contact, each with two interfaces and its own orientation of the contact, which takes the strain. The learned potential PET-MAD chose each cell's endings and arrangement. Our DFT code then relaxed all but the semiconductor's middle in r²SCAN (PAW, 480 eV). A barrier joins r²SCAN's Fermi level to the bulk's HSE06 band edges through the electrostatic potential in that middle, with spin–orbit coupling in the valence edge. It and the interface energy are means of the cell's two interfaces. The interface energy is against the bulk semiconductor and the strained contact, whose strain energy is the learned potential's, at the chemical potentials given, which are in the middle of any range that is left free, and against the pure element for any added atoms. That with no reservoir has each cell at the potentials that favour it least, of those that the two crystals allow. A relaxation has settled once its forces are under 0.12 eV/Å and the next step promises under 0.03 eV, or once they are under 0.35 eV/Å and two steps have gained under 0.03 eV.", "check_against_measurements": {"summary": "The calculated electron barriers were compared with 84 published values, for cleanly laid metals and a few silicides on 16 semiconductors, and their difference between two semiconductors under one contact was 0.42 eV off (root mean square), or 0.38 eV without two partly finished cases. Diamond, SiC, GaN and ZnO were then set aside, as their barriers had been 0.6 to 1.2 eV off in separate checks of changing the contact, and on the other eleven it was 0.30 eV off, against 0.58 eV for predicting none, with barriers that were 0.16 eV too low on average, and nearly 0.4 eV on ZnS, ZnTe and CdTe. The difference between two contacts on one III–V crystal was worse than predicting none, and so was that between two nitrides or other such compounds on Si or Ge. On Ge, counting a later comparison, six of the seven contacts that were calculated under 0.35 eV measure 0.49 to 0.60. The ordered alloys, InAs, GaSb, AlSb, AlP, BP, BAs, BeTe, CdSe, the polar faces of CdS, compound contacts on any of these but Si and Ge, hole barriers, interface energies and the effect of changing the face are unchecked.", "properties": {"electron barrier": {"bar": "missed, with an error in a change of 0.42 eV, against a bar of 0.40 and 1.50 for predicting no change, once two partly finished cases are counted", "least_change_taken_as_resolved": "0.45 eV"}}, "failed": {"a barrier's change between two contacts on one III–V crystal": "an error in a change of 0.22 eV, against a bar of 0.40 and 0.17 for predicting no change", "a barrier's change between two nitrides or other such compounds on Si or Ge": "an error in a change of 0.36 eV, against a bar of 0.40 and 0.26 for predicting no change"}}, "notes": ["every interface is clean and at 0 K; the search lets the outer 3 to 4 Å of each crystal mix, which for a reactive metal can take up most or all of the contact, as that may be only 11 Å thick", "the search is short and can miss the lowest arrangement, and the barriers have no image lowering or band bending", "the k-mesh is shifted to leave out the zone's centre, so states at a band's very edge aren't sampled; a negative barrier means that the Fermi level lies in the band, and its size is rough", "VASP supplied the band edges' small steps from the k-mesh to the true extrema, and the spin–orbit shift"], "caution": "Some of these results are doubtful; see the notes after them.", "electron_barrier_eV": 0.98, "hole_barrier_eV": 1.25, "hse06_band_gap_eV": 2.23, "interface_energy_J_per_m2": 0.84, "interface_energy_with_no_reservoir_J_per_m2": 1.04, "values_are": "means over the cells", "cells_without_a_result": 0, "barrier_standard_error_eV": 0.23, "barrier_standard_error_is": "from these cells' scatter", "chemical_potentials_against_the_elements_eV": {"Ga": -0.53, "P": -0.53, "Ir": 0.0}, "cells": [{"contact_face": "(100)", "contact_strains_percent": [0.2, 0.2], "area_angstrom2": 59.4, "formula": "Ga32Ir56P36", "electron_barrier_eV": 0.76, "hole_barrier_eV": 1.48, "interface_energy_J_per_m2": 0.68, "k_mesh": [4, 4, 1], "largest_force_eV_per_angstrom": 0.046, "relaxation_settled": true, "thickest_mixed_layer_angstrom": 0.0, "contact_atoms": 56, "contact_atoms_over_3.6_angstrom_from_the_semiconductors": 32, "structure_from_the_learned_potential": {"lattice_angstrom": [[7.707, 0.0, 0.0], [0.0, 7.707, 0.0], [0.002, 0.004, 36.241]], "species": ["Ir", "Ir", "Ir", "Ir", "Ir", "Ir", "Ir", "Ir", "Ir", "Ir", "Ir", "Ir", "Ir", "Ir", "Ir", "Ir", "P", "P", "P", "P", "Ga", "Ga", "Ga", "Ga", "P", "P", "P", "P", "Ga", "Ga", "Ga", "Ga", "P", "P", "P", "P", "Ga", "Ga", "Ga", "Ga", "P", "P", "P", "P", "Ga", "Ga", "Ga", "Ga", "P", "P", "P", "P", "Ga", "Ga", "Ga", "Ga", "P", "P", "P", "P", "Ga", "Ga", "Ga", "Ga", "P", "P", "P", "P", "Ga", "Ga", "Ga", "Ga", "P", "P", "P", "P", "Ga", "Ga", "Ga", "Ga", "P", "P", "P", "P", "Ir", "Ir", "Ir", "Ir", "Ir", "Ir", "Ir", "Ir", "Ir", "Ir", "Ir", "Ir", "Ir", "Ir", "Ir", "Ir", "Ir", "Ir", "Ir", "Ir", "Ir", "Ir", "Ir", "Ir", "Ir", "Ir", "Ir", "Ir", "Ir", "Ir", "Ir", "Ir", "Ir", "Ir", "Ir", "Ir", "Ir", "Ir", "Ir", "Ir"], "cartesian_positions_angstrom": [[0.002, 1.921, -13.615], [-0.004, 5.775, -13.615], [3.856, 5.775, -13.615], [3.849, 1.921, -13.615], [5.779, 7.702, -13.576], [5.779, 3.849, -13.576], [1.925, 7.702, -13.576], [1.925, 3.848, -13.576], [3.856, 3.85, -11.637], [3.856, 7.704, -11.637], [0.002, 3.85, -11.637], [0.002, 7.704, -11.637], [5.782, 1.923, -11.618], [1.929, 5.777, -11.617], [5.783, 5.777, -11.598], [1.929, 1.923, -11.596], [3.862, 1.923, -10.283], [3.85, 5.777, -10.283], [-0.005, 1.923, -10.283], [0.007, 5.777, -10.283], [1.929, 1.926, -8.828], [5.782, 5.78, -8.827], [1.93, 5.779, -8.818], [5.782, 1.927, -8.817], [1.929, 7.708, -7.49], [1.928, 3.849, -7.489], [5.779, -0.003, -7.49], [5.78, 3.856, -7.489], [3.855, 3.855, -6.118], [3.854, 0.001, -6.118], [0.001, 3.855, -6.119], [0.001, 0.001, -6.12], [3.854, 5.781, -4.769], [3.854, 1.927, -4.769], [0.0, 5.781, -4.769], [0.0, 1.927, -4.769], [5.781, 1.927, -3.406], [5.781, 5.781, -3.406], [1.927, 1.927, -3.406], [1.927, 5.781, -3.406], [5.781, 3.854, -2.044], [5.781, 0.0, -2.044], [1.927, 3.854, -2.044], [1.927, 0.0, -2.044], [0.0, 0.0, -0.681], [0.0, 3.854, -0.681], [3.854, 0.0, -0.681], [3.854, 3.854, -0.681], [0.0, 1.927, 0.681], [0.0, 5.781, 0.681], [3.854, 1.927, 0.681], [3.854, 5.781, 0.681], [1.927, 5.781, 2.044], [1.927, 1.927, 2.044], [5.781, 5.781, 2.044], [5.781, 1.927, 2.044], [1.927, 0.0, 3.406], [1.927, 3.854, 3.406], [5.781, 0.0, 3.406], [5.781, 3.854, 3.406], [3.854, 3.854, 4.769], [3.854, 0.0, 4.769], [7.708, 3.854, 4.769], [7.708, 0.0, 4.769], [3.853, 5.78, 6.14], [3.853, 1.926, 6.14], [7.706, 5.78, 6.14], [7.706, 1.926, 6.14], [1.926, 1.926, 7.491], [1.926, 5.782, 7.491], [5.78, 5.782, 7.491], [5.78, 1.926, 7.491], [5.781, 3.853, 8.859], [1.928, 3.853, 8.859], [1.927, 7.706, 8.861], [5.782, 7.706, 8.862], [0.001, 3.852, 10.192], [3.855, 3.852, 10.194], [3.855, 7.706, 10.195], [0.001, 7.706, 10.197], [-0.001, 5.774, 11.655], [3.853, 1.924, 11.655], [-0.001, 1.927, 11.655], [3.853, 5.777, 11.655], [0.002, 7.705, 12.977], [3.856, 7.705, 12.982], [3.856, 3.851, 12.982], [0.002, 3.851, 12.987], [1.926, 5.779, 13.013], [5.78, 5.779, 13.013], [1.926, 1.926, 13.013], [5.78, 1.926, 13.013], [1.926, 7.704, 14.952], [5.78, 7.704, 14.952], [5.78, 3.85, 14.953], [1.926, 3.85, 14.953], [3.854, 1.924, 14.991], [-0.0, 5.779, 14.991], [3.854, 5.778, 14.991], [-0.0, 1.922, 14.991], [0.0, 7.705, 16.867], [5.78, 5.778, 16.882], [0.0, 3.852, 16.867], [5.78, 1.925, 16.881], [3.854, 7.705, 16.867], [1.927, 5.778, 16.881], [3.854, 3.852, 16.867], [1.927, 1.925, 16.882], [5.781, 7.707, 18.808], [3.854, 5.78, 18.809], [5.781, 3.852, 18.809], [3.854, 1.926, 18.809], [1.927, 7.706, 18.808], [0.0, 5.78, 18.809], [1.927, 3.853, 18.809], [0.0, 1.926, 18.809], [3.854, 7.707, 20.736], [1.927, 5.779, 20.751], [3.854, 3.853, 20.736], [1.927, 1.926, 20.749], [-0.0, 7.707, 20.736], [5.781, 5.779, 20.749], [-0.0, 3.853, 20.736], [5.781, 1.926, 20.751]]}, "structure_relaxed_in_r2scan": {"lattice_angstrom": [[7.707, 0.0, 0.0], [0.0, 7.707, 0.0], [0.001, 0.0, 36.142]], "species": ["Ir", "Ir", "Ir", "Ir", "Ir", "Ir", "Ir", "Ir", "Ir", "Ir", "Ir", "Ir", "Ir", "Ir", "Ir", "Ir", "P", "P", "P", "P", "Ga", "Ga", "Ga", "Ga", "P", "P", "P", "P", "Ga", "Ga", "Ga", "Ga", "P", "P", "P", "P", "Ga", "Ga", "Ga", "Ga", "P", "P", "P", "P", "Ga", "Ga", "Ga", "Ga", "P", "P", "P", "P", "Ga", "Ga", "Ga", "Ga", "P", "P", "P", "P", "Ga", "Ga", "Ga", "Ga", "P", "P", "P", "P", "Ga", "Ga", "Ga", "Ga", "P", "P", "P", "P", "Ga", "Ga", "Ga", "Ga", "P", "P", "P", "P", "Ir", "Ir", "Ir", "Ir", "Ir", "Ir", "Ir", "Ir", "Ir", "Ir", "Ir", "Ir", "Ir", "Ir", "Ir", "Ir", "Ir", "Ir", "Ir", "Ir", "Ir", "Ir", "Ir", "Ir", "Ir", "Ir", "Ir", "Ir", "Ir", "Ir", "Ir", "Ir", "Ir", "Ir", "Ir", "Ir", "Ir", "Ir", "Ir", "Ir"], "cartesian_positions_angstrom": [[0.0, 1.925, -13.584], [-0.0, 5.778, -13.584], [3.854, 5.778, -13.584], [3.853, 1.925, -13.584], [5.78, 7.705, -13.556], [5.78, 3.852, -13.556], [1.926, 7.705, -13.556], [1.926, 3.852, -13.556], [3.854, 3.852, -11.61], [3.854, 7.705, -11.61], [-0.0, 3.852, -11.61], [-0.0, 7.705, -11.61], [5.781, 1.925, -11.606], [1.927, 5.778, -11.606], [5.781, 5.778, -11.605], [1.927, 1.925, -11.605], [3.854, 1.925, -10.266], [3.853, 5.778, -10.266], [-0.0, 1.925, -10.266], [0.0, 5.778, -10.266], [1.927, 1.926, -8.836], [5.781, 5.78, -8.836], [1.927, 5.78, -8.835], [5.781, 1.926, -8.835], [1.927, 7.707, -7.503], [1.927, 3.853, -7.503], [5.781, -0.001, -7.503], [5.781, 3.853, -7.503], [3.854, 3.854, -6.138], [3.854, -0.0, -6.138], [0.0, 3.854, -6.138], [0.0, -0.0, -6.138], [3.854, 5.781, -4.769], [3.854, 1.927, -4.769], [0.0, 5.781, -4.769], [0.0, 1.927, -4.769], [5.781, 1.927, -3.406], [5.781, 5.781, -3.406], [1.927, 1.927, -3.406], [1.927, 5.781, -3.406], [5.781, 3.854, -2.044], [5.781, 0.0, -2.044], [1.927, 3.854, -2.044], [1.927, 0.0, -2.044], [0.0, 0.0, -0.681], [0.0, 3.854, -0.681], [3.854, 0.0, -0.681], [3.854, 3.854, -0.681], [0.0, 1.927, 0.681], [0.0, 5.781, 0.681], [3.854, 1.927, 0.681], [3.854, 5.781, 0.681], [1.927, 5.781, 2.044], [1.927, 1.927, 2.044], [5.781, 5.781, 2.044], [5.781, 1.927, 2.044], [1.927, 0.0, 3.406], [1.927, 3.854, 3.406], [5.781, 0.0, 3.406], [5.781, 3.854, 3.406], [3.854, 3.854, 4.769], [3.854, 0.0, 4.769], [7.708, 3.854, 4.769], [7.708, 0.0, 4.769], [3.854, 5.78, 6.141], [3.854, 1.927, 6.141], [7.708, 5.78, 6.141], [7.708, 1.927, 6.141], [1.927, 1.926, 7.513], [1.927, 5.78, 7.513], [5.781, 5.78, 7.513], [5.781, 1.926, 7.513], [5.781, 3.853, 8.88], [1.928, 3.853, 8.881], [1.928, 7.707, 8.881], [5.782, 7.707, 8.88], [0.001, 3.852, 10.216], [3.855, 3.852, 10.216], [3.855, 7.706, 10.216], [0.001, 7.706, 10.216], [0.001, 5.779, 11.65], [3.855, 1.925, 11.65], [0.001, 1.926, 11.65], [3.855, 5.779, 11.65], [0.001, 7.706, 12.991], [3.855, 7.706, 12.992], [3.855, 3.852, 12.992], [0.001, 3.852, 12.992], [1.928, 5.779, 12.994], [5.782, 5.779, 12.994], [1.928, 1.925, 12.994], [5.782, 1.925, 12.994], [1.928, 7.706, 14.942], [5.782, 7.706, 14.942], [5.782, 3.852, 14.942], [1.928, 3.852, 14.942], [3.855, 1.925, 14.969], [0.001, 5.779, 14.969], [3.855, 5.779, 14.969], [0.001, 1.925, 14.969], [0.001, 7.706, 16.826], [5.782, 5.779, 16.828], [0.001, 3.852, 16.826], [5.782, 1.925, 16.828], [3.855, 7.706, 16.826], [1.928, 5.779, 16.828], [3.855, 3.852, 16.826], [1.928, 1.925, 16.828], [5.782, 7.706, 18.764], [3.855, 5.779, 18.764], [5.782, 3.852, 18.764], [3.855, 1.925, 18.764], [1.928, 7.706, 18.764], [0.001, 5.779, 18.764], [1.928, 3.852, 18.764], [0.001, 1.925, 18.764], [3.855, 7.706, 20.7], [1.928, 5.779, 20.702], [3.855, 3.852, 20.7], [1.928, 1.925, 20.702], [0.001, 7.706, 20.7], [5.782, 5.779, 20.702], [0.001, 3.852, 20.7], [5.782, 1.925, 20.702]]}}, {"contact_face": "(100)", "contact_strains_percent": [0.2, 0.2], "area_angstrom2": 74.3, "formula": "Ga41Ir70P43", "electron_barrier_eV": 1.21, "hole_barrier_eV": 1.02, "interface_energy_J_per_m2": 1.0, "rough_electron_barriers_at_the_semiconductors_upper_and_lower_faces_from_the_field_in_its_middle_eV": [1.56, 0.86], "k_mesh": [4, 4, 1], "largest_force_eV_per_angstrom": 0.1, "relaxation_settled": true, "thickest_mixed_layer_angstrom": 1.1, "contact_atoms": 70, "contact_atoms_over_3.6_angstrom_from_the_semiconductors": 40, "structure_from_the_learned_potential": {"lattice_angstrom": [[3.854, 7.707, 0.0], [-7.707, 3.854, 0.0], [-0.075, -1.992, 36.187]], "species": ["Ir", "Ir", "Ir", "Ir", "Ir", "Ir", "Ir", "Ir", "Ir", "Ir", "Ir", "Ir", "Ir", "Ir", "Ir", "Ir", "Ga", "Ir", "Ir", "Ir", "P", "P", "P", "P", "P", "Ga", "Ga", "Ga", "Ga", "Ga", "P", "P", "P", "P", "P", "Ga", "Ga", "Ga", "Ga", "Ga", "P", "P", "P", "P", "P", "Ga", "Ga", "Ga", "Ga", "Ga", "P", "P", "P", "P", "P", "Ga", "Ga", "Ga", "Ga", "Ga", "P", "P", "P", "P", "P", "Ga", "Ga", "Ga", "Ga", "Ga", "P", "P", "P", "P", "P", "Ga", "Ga", "Ga", "Ga", "Ga", "P", "P", "P", "P", "P", "Ga", "Ga", "Ga", "Ga", "Ga", "P", "P", "P", "P", "P", "Ga", "Ir", "Ga", "Ga", "Ga", "Ga", "P", "P", "P", "Ir", "Ir", "Ir", "Ir", "Ir", "Ir", "Ir", "Ir", "Ir", "Ir", "Ir", "Ir", "Ir", "Ir", "Ir", "Ir", "Ir", "Ir", "Ir", "Ir", "Ir", "Ir", "Ir", "Ir", "Ir", "Ir", "Ir", "Ir", "Ir", "Ir", "Ir", "Ir", "Ir", "Ir", "Ir", "Ir", "Ir", "Ir", "Ir", "Ir", "Ir", "Ir", "Ir", "Ir", "Ir", "Ir", "Ir", "Ir", "Ir", "Ir"], "cartesian_positions_angstrom": [[-3.159, 11.099, -13.888], [-0.897, 8.055, -13.861], [-1.28, 5.343, -13.86], [1.054, 2.259, -13.854], [1.434, 4.958, -13.82], [-3.572, 8.451, -13.823], [-4.364, 3.003, -13.813], [-1.619, 2.651, -13.8], [-3.955, 5.721, -13.806], [1.834, 7.658, -13.668], [-0.124, 3.917, -11.906], [-5.579, 4.61, -11.914], [-2.363, 6.842, -11.892], [-2.886, 4.069, -11.846], [-5.058, 7.263, -11.835], [-2.07, 9.616, -11.682], [3.573, 7.454, -11.623], [0.102, 7.913, -11.549], [1.722, 5.83, -11.272], [-1.561, 1.801, -11.205], [-0.554, 5.856, -10.682], [0.666, 2.101, -10.666], [-3.802, 2.277, -10.576], [-3.94, 8.857, -10.528], [-3.896, 5.665, -10.401], [-1.898, 9.652, -9.056], [1.993, 5.793, -8.843], [-1.914, 1.874, -8.82], [-1.973, 5.769, -8.818], [-5.717, 5.815, -8.752], [-1.913, 7.764, -7.571], [-5.81, 3.805, -7.553], [-1.936, 3.822, -7.486], [1.929, 7.689, -7.451], [1.937, 3.899, -7.448], [-0.026, 7.707, -6.125], [-3.879, 3.839, -6.135], [-3.816, 7.728, -6.129], [0.014, -0.004, -6.112], [-0.009, 3.856, -6.108], [-3.854, 1.927, -4.769], [-3.854, 5.781, -4.769], [-3.854, 9.634, -4.769], [0.0, 1.927, -4.769], [0.0, 5.781, -4.769], [1.927, 5.781, -3.406], [-1.927, 1.927, -3.406], [-1.927, 5.781, -3.406], [-1.927, 9.634, -3.406], [-5.781, 5.781, -3.406], [1.927, 7.708, -2.044], [-1.927, 3.854, -2.044], [-1.927, 7.708, -2.044], [-5.781, 3.854, -2.044], [1.927, 3.854, -2.044], [-3.854, 7.708, -0.681], [0.0, 0.0, -0.681], [0.0, 3.854, -0.681], [0.0, 7.708, -0.681], [-3.854, 3.854, -0.681], [-3.854, 9.634, 0.681], [0.0, 1.927, 0.681], [0.0, 5.781, 0.681], [0.0, 9.634, 0.681], [-3.854, 5.781, 0.681], [-1.927, 5.781, 2.044], [-1.927, 9.634, 2.044], [-5.781, 5.781, 2.044], [1.927, 5.781, 2.044], [-1.927, 1.927, 2.044], [-1.927, 7.708, 3.406], [-5.781, 3.854, 3.406], [1.927, 3.854, 3.406], [1.927, 7.708, 3.406], [-1.927, 3.854, 3.406], [0.0, 3.854, 4.769], [0.0, 7.708, 4.769], [-3.854, 3.854, 4.769], [-3.854, 7.708, 4.769], [-3.854, 11.561, 4.769], [-0.006, 5.772, 6.087], [0.02, 9.666, 6.104], [-3.836, 5.765, 6.143], [-3.897, 9.661, 6.176], [0.01, 1.886, 6.147], [-1.907, 9.696, 7.459], [-1.884, 5.703, 7.495], [-1.926, 1.928, 7.508], [-5.756, 5.725, 7.518], [1.837, 5.826, 7.534], [-1.759, 7.725, 8.678], [1.745, 3.838, 8.798], [1.567, 7.765, 8.894], [-1.769, 3.78, 8.94], [-5.512, 3.836, 8.976], [-3.844, 7.786, 9.595], [-0.278, 7.884, 10.401], [0.07, 3.42, 10.489], [-3.503, 3.351, 10.506], [-6.528, 4.226, 11.003], [2.197, 8.265, 11.059], [-3.35, 9.228, 11.439], [-0.77, 5.978, 11.43], [-3.814, 6.358, 11.448], [-0.134, 1.872, 12.482], [-2.5, 4.837, 12.525], [-2.086, 7.608, 12.636], [-2.938, 2.184, 12.696], [-1.74, 10.302, 12.799], [0.264, 4.485, 12.782], [3.247, 6.815, 12.833], [-4.807, 7.978, 12.866], [-5.193, 5.264, 12.878], [0.612, 7.205, 12.891], [-1.352, 3.32, 14.606], [-4.016, 3.733, 14.683], [2.146, 8.414, 14.7], [-6.775, 4.118, 14.702], [-0.54, 8.757, 14.702], [1.318, 2.917, 14.701], [1.726, 5.671, 14.73], [-0.954, 6.031, 14.718], [-3.616, 6.424, 14.734], [-3.258, 9.122, 14.746], [-2.088, 7.59, 16.607], [-2.48, 4.897, 16.602], [-2.866, 2.229, 16.619], [0.589, 7.217, 16.623], [-4.802, 7.95, 16.608], [-5.19, 5.248, 16.614], [-1.722, 10.277, 16.602], [0.203, 4.477, 16.6], [-0.181, 1.795, 16.624], [3.264, 6.812, 16.638], [-3.669, 6.428, 18.545], [-4.038, 3.735, 18.554], [-0.539, 8.749, 18.554], [-0.944, 6.061, 18.536], [1.336, 2.96, 18.549], [-6.731, 4.106, 18.552], [-3.259, 9.119, 18.522], [-1.346, 3.374, 18.559], [2.144, 8.348, 18.547], [1.747, 5.644, 18.55], [-5.188, 5.284, 20.472], [-1.699, 10.286, 20.445], [-2.088, 7.575, 20.456], [-2.505, 4.909, 20.46], [-0.186, 1.8, 20.484], [3.275, 6.795, 20.514], [-4.822, 7.982, 20.507], [-2.878, 2.197, 20.473], [0.618, 7.2, 20.515], [0.21, 4.513, 20.506]]}, "structure_relaxed_in_r2scan": {"lattice_angstrom": [[3.854, 7.707, 0.0], [-7.707, 3.854, 0.0], [-0.076, -2.007, 36.143]], "species": ["Ir", "Ir", "Ir", "Ir", "Ir", "Ir", "Ir", "Ir", "Ir", "Ir", "Ir", "Ir", "Ir", "Ir", "Ir", "Ir", "Ga", "Ir", "Ir", "Ir", "P", "P", "P", "P", "P", "Ga", "Ga", "Ga", "Ga", "Ga", "P", "P", "P", "P", "P", "Ga", "Ga", "Ga", "Ga", "Ga", "P", "P", "P", "P", "P", "Ga", "Ga", "Ga", "Ga", "Ga", "P", "P", "P", "P", "P", "Ga", "Ga", "Ga", "Ga", "Ga", "P", "P", "P", "P", "P", "Ga", "Ga", "Ga", "Ga", "Ga", "P", "P", "P", "P", "P", "Ga", "Ga", "Ga", "Ga", "Ga", "P", "P", "P", "P", "P", "Ga", "Ga", "Ga", "Ga", "Ga", "P", "P", "P", "P", "P", "Ga", "Ir", "Ga", "Ga", "Ga", "Ga", "P", "P", "P", "Ir", "Ir", "Ir", "Ir", "Ir", "Ir", "Ir", "Ir", "Ir", "Ir", "Ir", "Ir", "Ir", "Ir", "Ir", "Ir", "Ir", "Ir", "Ir", "Ir", "Ir", "Ir", "Ir", "Ir", "Ir", "Ir", "Ir", "Ir", "Ir", "Ir", "Ir", "Ir", "Ir", "Ir", "Ir", "Ir", "Ir", "Ir", "Ir", "Ir", "Ir", "Ir", "Ir", "Ir", "Ir", "Ir", "Ir", "Ir", "Ir", "Ir"], "cartesian_positions_angstrom": [[-3.171, 11.128, -13.874], [-0.908, 8.064, -13.848], [-1.284, 5.341, -13.84], [1.07, 2.278, -13.849], [1.453, 4.953, -13.831], [-3.56, 8.454, -13.818], [-4.38, 3.016, -13.811], [-1.632, 2.66, -13.83], [-3.963, 5.728, -13.798], [1.842, 7.68, -13.685], [-0.108, 3.93, -11.908], [-5.581, 4.614, -11.918], [-2.374, 6.827, -11.899], [-2.886, 4.077, -11.839], [-5.064, 7.247, -11.798], [-2.086, 9.601, -11.612], [3.579, 7.42, -11.599], [0.138, 7.908, -11.525], [1.726, 5.828, -11.25], [-1.544, 1.788, -11.231], [-0.566, 5.852, -10.7], [0.66, 2.092, -10.675], [-3.795, 2.279, -10.594], [-3.96, 8.843, -10.471], [-3.883, 5.649, -10.409], [-1.884, 9.66, -9.054], [1.977, 5.785, -8.834], [-1.935, 1.882, -8.844], [-1.932, 5.77, -8.811], [-5.744, 5.809, -8.763], [-1.905, 7.767, -7.573], [-5.802, 3.808, -7.547], [-1.932, 3.82, -7.495], [1.927, 7.695, -7.463], [1.934, 3.888, -7.45], [-0.018, 7.707, -6.13], [-3.872, 3.84, -6.14], [-3.818, 7.726, -6.137], [0.008, -0.003, -6.119], [-0.008, 3.852, -6.112], [-3.854, 1.927, -4.769], [-3.854, 5.781, -4.769], [-3.854, 9.634, -4.769], [0.0, 1.927, -4.769], [0.0, 5.781, -4.769], [1.927, 5.781, -3.406], [-1.927, 1.927, -3.406], [-1.927, 5.781, -3.406], [-1.927, 9.634, -3.406], [-5.781, 5.781, -3.406], [1.927, 7.708, -2.044], [-1.927, 3.854, -2.044], [-1.927, 7.708, -2.044], [-5.781, 3.854, -2.044], [1.927, 3.854, -2.044], [-3.854, 7.708, -0.681], [0.0, 0.0, -0.681], [0.0, 3.854, -0.681], [0.0, 7.708, -0.681], [-3.854, 3.854, -0.681], [-3.854, 9.634, 0.681], [0.0, 1.927, 0.681], [0.0, 5.781, 0.681], [0.0, 9.634, 0.681], [-3.854, 5.781, 0.681], [-1.927, 5.781, 2.044], [-1.927, 9.634, 2.044], [-5.781, 5.781, 2.044], [1.927, 5.781, 2.044], [-1.927, 1.927, 2.044], [-1.927, 7.708, 3.406], [-5.781, 3.854, 3.406], [1.927, 3.854, 3.406], [1.927, 7.708, 3.406], [-1.927, 3.854, 3.406], [0.0, 3.854, 4.769], [0.0, 7.708, 4.769], [-3.854, 3.854, 4.769], [-3.854, 7.708, 4.769], [-3.854, 11.561, 4.769], [-0.012, 5.766, 6.095], [0.017, 9.669, 6.107], [-3.831, 5.766, 6.141], [-3.904, 9.661, 6.171], [0.012, 1.894, 6.144], [-1.919, 9.715, 7.456], [-1.887, 5.687, 7.51], [-1.925, 1.925, 7.514], [-5.75, 5.72, 7.514], [1.828, 5.824, 7.542], [-1.763, 7.733, 8.642], [1.76, 3.829, 8.81], [1.567, 7.761, 8.895], [-1.784, 3.764, 8.969], [-5.513, 3.845, 8.989], [-3.824, 7.792, 9.597], [-0.286, 7.878, 10.367], [0.08, 3.425, 10.503], [-3.54, 3.296, 10.546], [-6.563, 4.252, 11.017], [2.171, 8.259, 11.074], [-3.335, 9.218, 11.457], [-0.765, 5.995, 11.456], [-3.822, 6.356, 11.458], [-0.166, 1.862, 12.546], [-2.484, 4.846, 12.532], [-2.086, 7.602, 12.648], [-2.902, 2.19, 12.758], [-1.723, 10.315, 12.764], [0.276, 4.478, 12.787], [3.261, 6.824, 12.833], [-4.796, 7.975, 12.865], [-5.199, 5.265, 12.875], [0.601, 7.219, 12.886], [-1.354, 3.333, 14.638], [-4.015, 3.735, 14.702], [2.151, 8.399, 14.716], [-6.738, 4.124, 14.698], [-0.537, 8.772, 14.7], [1.325, 2.947, 14.719], [1.744, 5.674, 14.734], [-0.942, 6.023, 14.718], [-3.629, 6.418, 14.725], [-3.246, 9.136, 14.729], [-2.096, 7.584, 16.581], [-2.476, 4.907, 16.6], [-2.873, 2.214, 16.596], [0.584, 7.216, 16.594], [-4.79, 7.952, 16.588], [-5.185, 5.27, 16.599], [-1.723, 10.278, 16.596], [0.205, 4.5, 16.599], [-0.18, 1.803, 16.593], [3.279, 6.809, 16.61], [-3.674, 6.428, 18.531], [-4.037, 3.735, 18.543], [-0.535, 8.742, 18.543], [-0.95, 6.051, 18.525], [1.33, 2.96, 18.52], [-6.726, 4.111, 18.529], [-3.253, 9.122, 18.504], [-1.348, 3.365, 18.545], [2.145, 8.351, 18.524], [1.746, 5.646, 18.544], [-5.188, 5.29, 20.44], [-1.707, 10.276, 20.417], [-2.097, 7.576, 20.445], [-2.495, 4.898, 20.429], [-0.178, 1.799, 20.462], [3.276, 6.789, 20.464], [-4.81, 7.982, 20.467], [-2.876, 2.183, 20.448], [0.597, 7.192, 20.477], [0.223, 4.515, 20.488]]}}], "notes_on_the_results": {"notes": ["in cell 1 the two interfaces together are rich in the semiconductor's anions, as the search could choose among a face's endings and add atoms; a real contact with fewer to draw on could have another barrier", "the search could add or remove atoms at the chemical potentials given, as if from a reservoir, and the interface energy includes what that gained; had the two crystals been their only source, with pure elements left over, the same cells would give 1.04 J/m², or less if those elements reacted in turn"]}, "run_times": ["structure search with the learned potential PET-MAD, 6 runs (120 to 160 atoms): 672 to 839 s each on 16 vCPUs (AMD EPYC, Intel Xeon).", "r²SCAN relaxation in our DFT code, 2 runs (124 to 154 atoms): 131 to 225 s each on 16 vCPUs (AMD EPYC, Intel Xeon).", "r²SCAN single point in our DFT code (124 atoms): 409 s on 16 vCPUs (AMD EPYC).", "r²SCAN single point in our DFT code (154 atoms): 282 s on 16 vCPUs (AMD EPYC)."]}